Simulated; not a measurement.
{"formula": "Ga4GeSb2Te", "space_group": "I-42m", "property": "doping limits", "method": {"name": "r²SCAN+rVV10 supercells of the charged native defects, at one k-point, corrected for their size, and set against HSE06's band edges", "program": "VASP 6.6.1, with our DFT code for the band edges and the permittivity, and pydefect 0.10.1 for the correction", "known_error": "Where two crystals' limits differed by 0.75 eV or more, the one with the lower value had reached the higher measured carrier density in 26 of 26 p-type pairs, mostly against three oxides, and 36 of 47 n-type ones, and in wide gaps the limits can be too hopeful by 0.7 eV or more."}, "notes": ["The limits are from vacancies of Ga, Ge, Sb and Te; interstitial Ga, Ge, Sb and Te; the antisites Te on Sb, Te on Ge, Te on Ga, Sb on Ge, Sb on Ga, Ge on Ga, Ga on Te, Sb on Te, Ge on Te, Ge on Sb, Ga on Sb and Ga on Ge. Net charges are in brackets, with any spin. With its electrons paired, each is taken at its usual charges, or, if it has none, at growing charges of both signs, up to one that is too great for it, and beyond 4 only as far as its ions' full charges lead. Unpaired electrons are tried where one of those states has a level for them. A listed state needn't be the defect's stable one anywhere in the gap, and at a high charge may include carriers that the host traps beside it. The supercell has 48 atoms, and its images lie 11.3 Å apart. There, at one mean-value k-point, away from Γ, VASP relaxed 125 defect structures with PBEsol, and then, with r²SCAN+rVV10, each defect's best at each charge that it held. A relaxation stops, often at its first step in the second functional, once it is predicted to gain under 4 meV more in the first or 8 meV in the second, and that gain is counted. One that runs out of steps may have up to 50 meV left. The size correction (after Kumagai and Oba) uses a static permittivity of 16.1 to 16.5 by axis.", "A limit is the Fermi level at which the first of these native defects costs nothing, and says nothing of whether a dopant dissolves or is shallow.", "The remaining notes are on the crystal's structure and ground state.", "The ground state's two gaps alone don't show whether spin–orbit coupling has inverted the bands.", "Without spin–orbit coupling, a narrow gap in r²SCAN+rVV10 of a compound of Sb, Te, Hg or Tl can be too wide as well as too narrow.", "With spin–orbit coupling a gap in r²SCAN+rVV10 is usually too narrow, unless the bands are inverted, so it needn't be nearer the real one than the gap without."], "caution": "Some of these results are doubtful; see the notes after them.", "structure": {"cell": {"a": 6.022, "c": 12.047}, "sites": [["Ga", "8i", 0.228, 0.228, 0.1223], ["Ge", "2a", 0, 0, 0], ["Sb", "4d", 0, 0.5, 0.25], ["Te", "2b", 0, 0, 0.5]], "relaxed_in": "r²SCAN+rVV10", "starting_structure": "a calculated one, made by putting other elements into a structure from the Materials Project or the Crystallography Open Database and relaxing it with the learned potential PET-OMat"}, "values": {"host_band_gap_eV": 0.91, "p_type_limit_above_valence_band_eV": -0.06, "n_type_limit_below_conduction_band_eV": 0.57, "growth_for_these_limits": "the best for each doping"}, "ground_state": {"method": "r²SCAN+rVV10", "program": "our DFT code", "energy_above_hull_meV_per_atom": 5, "magnetic_order": "none"}, "notes_on_the_results": {"notes": ["Aligned by the mean electrostatic potential, HSE06's valence-band top lies 0.13 eV below r²SCAN+rVV10's, and its conduction-band bottom 0.23 eV above r²SCAN+rVV10's, whose gap is 0.55 eV with the supercell's settings. These values leave out spin–orbit coupling, which narrows the ground state's gap by 0.19 eV. The chemical potentials are bounded by the crystal's competing phases, calculated in our DFT code with r²SCAN+rVV10 at 0 K. Any lower form of its own formula is ignored. These energies put the crystal 5 meV per atom above its competing phases of other formulas, which is within the functional's error, so it is taken as level with them, which narrows the chemical potentials' range or fixes them.", "p-type limit: −0.06 eV, counted from the valence-band top into the gap, and so inside the band. Only with the Fermi level there would Sb on Ge (+) cost nothing. By HSE06's edges that is too near the edge to tell whether p-type doping is hindered. This is with chemical potentials, counted from the elements at 0 K, of 0.00 eV for Ga, 0.00 eV for Ge, −0.41 eV for Sb and −0.90 eV for Te, in equilibrium with elemental Ga, elemental Ge, solid GaSb from the Materials Project and solid Ga₂GeTe from Alexandria.", "In that growth, with the Fermi level at the valence-band top, the formation energies, in the order in which the donors would pin it, are 0.06 eV for Sb on Ge (+), 0.07 eV for Te on Sb (+), 0.57 eV for Te on Ge (2+), 0.58 eV for Ge on Ga (+), 1.67 eV for Sb on Ga (2+), 2.81 eV for interstitial Ga (3+), 1.91 eV for interstitial Ge (2+), 3.01 eV for the Sb vacancy (3+), 2.06 eV for interstitial Ga (2+, spin 1/2), 3.49 eV for interstitial Sb (3+), 2.33 eV for the Te vacancy (2+), 3.57 eV for Ga on Te (3+), 1.20 eV for interstitial Ga (+), 3.76 eV for Te on Ga (3+), 2.77 eV for Te on Ga (2+, spin 1/2), 2.80 eV for Ga on Te (2+, spin 1/2), 2.88 eV for the Ge vacancy (2+), 2.89 eV for the Sb vacancy (2+, spin 1/2), 1.73 eV for Sb on Ga (+, spin 1/2), 3.55 eV for interstitial Sb (2+, spin 1/2), 2.25 eV for Ga on Te (+), 2.45 eV for Te on Ga (+), 2.48 eV for the Sb vacancy (+), 2.51 eV for the Te vacancy (+, spin 1/2), 2.68 eV for interstitial Ge (+, spin 1/2), 3.01 eV for the Ge vacancy (+, spin 1/2) and 3.19 eV for interstitial Sb (+). Where a defect costs more at a greater charge, by these energies it never takes that charge with the Fermi level in the gap. Sb on Ge (+) has 4 Ga at 2.63 Å, where Ge had 4 Ga at 2.44 Å.", "n-type limit: 0.57 eV, counted from the conduction-band bottom into the gap. With the Fermi level there, Sb on Te (−) costs nothing. This is with chemical potentials, counted from the elements at 0 K, of −0.06 eV for Ga, −0.01 eV for Ge, −0.35 eV for Sb and −0.77 eV for Te, in equilibrium with solid GaSb from the Materials Project, solid Ga₂GeTe from Alexandria, solid GaTe from the Materials Project and solid GaGeTe from the Materials Project.", "In that growth, with the Fermi level at the conduction-band bottom, the formation energies, in the order in which the acceptors would pin it, are −0.57 eV for Sb on Te (−), −0.48 eV for Ge on Sb (−), −0.64 eV for Ge on Te (2−), −0.03 eV for Ga on Sb (2−), 0.00 eV for Ga on Ge (−), 0.09 eV for Ga on Te (3−), 0.33 eV for Ga on Te (2−, spin 1/2), 0.80 eV for the Ga vacancy (3−), 0.28 eV for Ge on Te (−, spin 1/2), 1.52 eV for the Ge vacancy (4−), 0.49 eV for Ga on Sb (−, spin 1/2), 1.52 eV for the Ge vacancy (3−, spin 1/2), 1.54 eV for the Te vacancy (3−, spin 1/2), 1.63 eV for the Sb vacancy (3−), 1.10 eV for the Ga vacancy (2−, spin 1/2), 2.38 eV for the Sb vacancy (4−, spin 1/2), 1.65 eV for the Ge vacancy (2−), 1.78 eV for the Sb vacancy (2−, spin 1/2), 2.06 eV for the Te vacancy (2−), 1.12 eV for Ga on Te (−, spin 1), 2.56 eV for interstitial Ge (2−), 4.32 eV for interstitial Sb (3−), 3.20 eV for interstitial Te (2−), 3.76 eV for interstitial Sb (2−, spin 1/2), 1.98 eV for the Sb vacancy (−), 2.12 eV for the Ge vacancy (−, spin 1/2), 2.46 eV for the Te vacancy (−, spin 1/2), 2.83 eV for interstitial Ge (−, spin 1/2), 2.87 eV for interstitial Sb (−) and 3.49 eV for interstitial Te (−, spin 1/2). Where a defect costs more at a greater charge, by these energies it never takes that charge with the Fermi level in the gap. Sb on Te (−) has 4 Ga at 2.65 Å, where Te had 4 Ga at 2.75 Å.", "The Ge vacancy (4+), the Ge vacancy (3+), interstitial Ge (4+), interstitial Ge (3+), Ga on Te (5+) and Ga on Te (4+) are left out, since each doesn't hold that charge here, and takes electrons from the valence band or from distant atoms. Interstitial Ge (4−) and interstitial Ge (3−) are left out, since each doesn't hold that charge here, and gives electrons to the conduction band or to distant atoms. Whether a defect holds a charge was tested only in PBEsol or r²SCAN, so a state that is left out might be held with the Fermi level between r²SCAN's band edge and HSE06's. The p-type limit lies beyond r²SCAN's own band edge, so such a state could pin the Fermi level sooner. A hole or an electron in a wide orbital that is made of a band's own states is taken to move with that band's edge from r²SCAN to HSE06. The formation energies above include that change, which is 0.23 eV for interstitial Ge (+, spin 1/2), 0.27 eV for interstitial Ga (3+), 0.13 eV for interstitial Ga (2+, spin 1/2), 0.27 eV for Te on Ga (3+), 0.54 eV for Ga on Te (+), 0.80 eV for Ga on Te (3+), 0.67 eV for Ga on Te (2+, spin 1/2), 0.23 eV for the Sb vacancy (4−, spin 1/2), 0.23 eV for interstitial Te (−, spin 1/2), 0.45 eV for interstitial Sb (3−), 0.23 eV for interstitial Sb (2−, spin 1/2), 0.13 eV for Ge on Te (−, spin 1/2) and 0.13 eV for Ga on Te (−, spin 1)."]}, "run_times": {"this_property": ["Our DFT code, r²SCAN single point, 2 runs (8 atoms): 8 s (75 k-points) and 9 s (200 k-points) on 4 vCPUs (Intel Xeon).", "Our DFT code, r²SCAN single point with band energies, 3 runs (8 atoms, 5×5×5 k-mesh): from 9 s (bands at 4 k-points) to 20 s (bands at 70 k-points) on 4 vCPUs (Intel Xeon), summing to 39 s.", "Our DFT code, HSE06 single point with band energies (8 atoms, 75 k-points, bands at 1 k-point): 53 s on 16 vCPUs (AMD EPYC).", "Our DFT code, r²SCAN DFPT Γ-point phonons, permittivity and Born charges with their ground state (8 atoms, 200 k-points, further k-points of its own for the field's response): 2.4 min on 16 vCPUs (Intel Xeon).", "pydefect, finite-size charge corrections, 185 runs: 2 to 4 s each on 4 vCPUs, summing to 6.8 min.", "Its runs, timed or not, include those on the perfect crystal, and any on an element, but not those behind its hull of competing phases."]}}